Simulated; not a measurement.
{"title": "First ligand exchange, on hydroxylated monoclinic ZrO₂(-111), with 2.3 terminal OH, 2.3 bridging OH and 2.3 H₂O per nm²: Ta(NMe₂)₅ binds at O–H and loses NMe₂ as HNMe₂", "sort": "first ligand exchange", "process": "Steps of this sort occur in a precursor's half-cycle of atomic layer deposition. These molecules and this surface are one of many combinations that were calculated for comparison, and need not be a working process.", "equation": "O–H* + Ta(NMe₂)₅ → O–Ta(NMe₂)₄* + HNMe₂", "notation": "A star marks what is bound to the surface. NMe₂ is dimethylamido.", "surface": "hydroxylated monoclinic ZrO₂(-111), with 2.3 terminal OH, 2.3 bridging OH and 2.3 H₂O per nm²", "molecules": ["Ta(NMe₂)₅, pentakis(dimethylamido)tantalum (PDMAT)", "HNMe₂, dimethylamine"], "series": [{"series": "on several surfaces: Ta(NMe₂)₅ binds at X–H and loses NMe₂ as HNMe₂", "what_changes": "the surface", "here": "hydroxylated monoclinic ZrO₂(-111), with 2.3 terminal OH, 2.3 bridging OH and 2.3 H₂O per nm²"}], "method": {"slab": "The slab was cut from the bulk crystal, with 3 trilayers, of which the lowest is held. Water was partly split on it, at places that were sought with the learned potential PET-MAD and ranked in r²SCAN+rVV10. Its back has the same ending, which is held too. The cell has r²SCAN+rVV10's own lattice constants. For this record DFT relaxed all but the 54 held atoms of the slab's 144 (Zr₃₆H₂₄O₈₄), in a periodic cell of 11.97 by 12.18 Å at 114° (1.33 nm²) that is 30 Å high.", "dft": "Plane-wave PAW DFT in our DFT code, with a cutoff of 540 eV (around which the plane waves fade out), the Γ point alone, Gaussian smearing of 0.01 eV and a dipole correction. Each gas is one molecule in a box, at the same cutoff. Structures were converged on r²SCAN+rVV10's own forces, to 0.03 eV/Å unless a doubt says otherwise, by our optimiser, in which a learned potential only chooses the next point. Each energy is then a single point with a search for lower electronic states, magnetic ones included. The values in HSE06-D3(BJ), rev-vdW-DF2, RPBE and ωB97M-V are such single points on r²SCAN+rVV10's structures, and not those methods' own minima or saddles. RPBE has no dispersion term, so can put a state that dispersion binds, as it does a large adsorbed molecule, far too high.", "search": "Paths were searched with the potential PET-MAD (PET-MAD-S 1.6, learned from r²SCAN without spin), with D3(BJ) added. From 30 choices of reacting atoms it relaxed 224 poses with the bonds half made, tried to climb from 32 of them to saddles, and drove the bonds from 20 other starts, and found 39 paths, repeats included. The choices were of these sorts: at an OH₂ bonded to one Zr, with that group's own hydrogen; at an OH bonded to one Zr, with that group's own hydrogen; at an OH bonded to two Zr, with that group's own hydrogen; at an OH₂ bonded to one Zr, with the proton of a neighbour, an OH bonded to one Zr; at an OH bonded to two Zr, with the proton of a neighbour, an OH bonded to one Zr; at an OH bonded to one Zr, with the proton of a neighbour, an OH₂ bonded to one Zr; at an OH bonded to one Zr, with the proton of a neighbour, an OH bonded to two Zr; at an OH bonded to one Zr, with that group's own hydrogen, from a start that also touches an OH₂ bonded to one Zr; and 4 more. A second learned potential made 191 further searches for saddles and relaxed 200 poses of the adsorbed gas. 7 of the lowest paths were then tried in DFT. The record gives one that runs downhill from the gas if there is one, and otherwise the lowest, preferring those without side reactions. Each saddle has a negative curvature in DFT, and was followed down on both sides. A lower path, or another reaction altogether, may exist. Any barrier between the gas and the path's start wasn't searched for in DFT.", "zero_point_terms": "They are harmonic, from the vibrations of 15 atoms at and around the reacting bonds, with all the others held. Each is for r²SCAN+rVV10's own states, and needn't suit a method whose value is between others. None is given for a value whose free molecule isn't wholly among those atoms.", "warnings": "The optimiser's points go through the program's interface for dynamics, which can warn of a trajectory's energy whenever the search jumps to an unrelated structure. A real change of electronic state at a given structure shows against its single point, and is then listed as a doubt."}, "known_errors": ["This sort of step missed our check against measurements. Against 4 measured apparent activation energies, of silanes with silica's OH and of water with Al–CH₃, with zero-point terms added, r²SCAN+rVV10 was off by 0.27 eV on average (31% of their mean size), and too low in 2. On the same structures the error was 0.26 eV (30%) in HSE06-D3(BJ), 0.28 eV (33%) in rev-vdW-DF2, 0.48 eV (56%) in RPBE. Of 5 differences over 0.3 eV between those cases, r²SCAN+rVV10 had the right sign in 3, and was off by 0.45 eV (55%) on average. One reference was measured in supercritical CO₂, and one is our slope through two measured rates. No barrier of a metal precursor, or on a nitride, was checked. As a rough test of energies, one molecule's ligand exchanges in r²SCAN+rVV10 released this share of a whole cycle's measured heat, which includes the film's condensation: 72% for Al₂O₃.", "In 97 random steps of this kind, searched with one potential, a second search with twice the tries found a path more than 0.1 eV lower, or one with no barrier, in 16, where barriers averaged 0.9 eV. Three slower ones hadn't ended, and neither search can find a mechanism that wasn't among its routes.", "On our structures, mostly of non-metals, VASP's single points repeated 133 of r²SCAN+rVV10's barriers to 0.008 eV on average (1% of their mean size), and 159 reaction energies to 0.012 eV (1%). A finer k-mesh moved such values by under 0.01 eV on average (under 1%), and by 0.17 eV at most.", "Energies are electronic ones, extrapolated to no smearing, with no zero-point, thermal or entropy terms and no spin–orbit coupling. They hold for this slab and coverage, and the slab's size wasn't varied for this case."], "doubts": ["Some of these results are doubtful; see the notes after them."], "reacting_bonds": {"site_and_mechanism": "at an OH bonded to one Zr, with the proton of a neighbour, an OH₂ bonded to one Zr", "bonds_to_form": ["H139–N147", "Ta145–O132"], "bonds_to_break": ["O133–H139"], "bonds_free_to_break_or_stay": ["Ta145–N147"]}, "outcome": "One saddle was found on the path. The path's largest rise is from the path's end to the products apart.", "values": [{"quantity": "barrier", "definition": "The energy of the saddle less that of the adsorbed complex. The path itself starts 0.08 eV above the latter, and no barrier between those two was calculated.", "eV": {"r²SCAN+rVV10": 0.1, "HSE06-D3(BJ)": 0.18, "rev-vdW-DF2": 0.26, "RPBE": 1.14, "ωB97M-V": 0.09}, "agreement": "The slab's 4 methods with dispersion span 0.17 eV.", "zero_point_term_to_add_eV": {"r²SCAN+rVV10": -0.05}}, {"quantity": "saddle's energy from the gas", "definition": "The energy of the saddle less that of the reactants apart. It's negative where the saddle lies below the gas's level.", "eV": {"r²SCAN+rVV10": -0.87, "HSE06-D3(BJ)": -0.97, "rev-vdW-DF2": -0.49, "RPBE": 2.0, "ωB97M-V": -0.93}, "agreement": "The slab's 4 methods with dispersion agree on the sign, and span 0.48 eV, or 55% of r²SCAN+rVV10's value. RPBE, without dispersion, has the opposite sign to r²SCAN+rVV10."}, {"quantity": "reverse barrier", "definition": "The energy of the saddle less that of the path's end.", "eV": {"r²SCAN+rVV10": 0.5, "HSE06-D3(BJ)": 0.53, "rev-vdW-DF2": 0.52, "RPBE": 0.75, "ωB97M-V": 0.59}, "agreement": "The slab's 4 methods with dispersion span 0.09 eV, or 18% of r²SCAN+rVV10's value.", "zero_point_term_to_add_eV": {"r²SCAN+rVV10": -0.09}}, {"quantity": "largest rise", "definition": "Each method's own largest rise from one state to a later one, between the reactants and the products, among the states that it calculated. In r²SCAN+rVV10 it's from the path's end to the products apart.", "eV": {"r²SCAN+rVV10": 0.73, "HSE06-D3(BJ)": 0.58, "rev-vdW-DF2": 0.54, "RPBE": 2.0, "ωB97M-V": 0.82}, "agreement": "The slab's 4 methods with dispersion span 0.28 eV, or 38% of r²SCAN+rVV10's value."}, {"quantity": "adsorption energy", "definition": "The energy of the adsorbed complex less that of the reactants apart. It's negative where the gas binds, before it reacts. Only places near the reacting sites were searched.", "eV": {"r²SCAN+rVV10": -0.97, "HSE06-D3(BJ)": -1.15, "rev-vdW-DF2": -0.75, "RPBE": 0.86, "ωB97M-V": -1.02}, "agreement": "The slab's 4 methods with dispersion agree on the sign, and span 0.40 eV, or 41% of r²SCAN+rVV10's value. RPBE, without dispersion, has the opposite sign to r²SCAN+rVV10."}, {"quantity": "reaction energy", "definition": "The energy of the products apart less that of the reactants apart. It's negative where the step releases energy. The surface after was relaxed from this path's end, and may not be in its lowest form.", "eV": {"r²SCAN+rVV10": -0.64, "HSE06-D3(BJ)": -0.92, "rev-vdW-DF2": -0.46, "RPBE": 0.53, "ωB97M-V": -0.7}, "agreement": "The slab's 4 methods with dispersion agree on the sign, and span 0.46 eV, or 72% of r²SCAN+rVV10's value. RPBE, without dispersion, has the opposite sign to r²SCAN+rVV10."}, {"quantity": "reaction energy to the lowest product found", "definition": "The same equation's energy, to the lowest product of a separate search over sites and conformers, which a learned potential proposed and DFT relaxed. No path to that product was calculated. This case's series take this value. Its route or site, before it relaxed: at an OH bonded to one Zr, with that group's own hydrogen, from a start that also touches an O atom bonded to three Zr. In it O118 is bonded to Ta145, Zr112, Zr103 and Zr115; O130 is bonded to Ta145 and Zr103; Ta145 is bonded to O130, N174, N165, N183, O118 and N147. It's the lower of the two in r²SCAN+rVV10, but in RPBE the product of the plain reaction energy lies lower.", "eV": {"r²SCAN+rVV10": -1.57, "HSE06-D3(BJ)": -1.81, "rev-vdW-DF2": -1.07, "RPBE": 1.28, "ωB97M-V": -1.74}, "agreement": "The slab's 4 methods with dispersion agree on the sign, and span 0.74 eV, or 47% of r²SCAN+rVV10's value. RPBE, without dispersion, has the opposite sign to r²SCAN+rVV10."}, {"quantity": "reaction energy before anything leaves", "definition": "The energy of the path's end less that of the reactants apart.", "eV": {"r²SCAN+rVV10": -1.37, "HSE06-D3(BJ)": -1.5, "rev-vdW-DF2": -1.01, "RPBE": 1.25, "ωB97M-V": -1.52}, "agreement": "The slab's 4 methods with dispersion agree on the sign, and span 0.51 eV, or 37% of r²SCAN+rVV10's value. RPBE, without dispersion, has the opposite sign to r²SCAN+rVV10."}, {"quantity": "desorption energy of what leaves", "definition": "The energy of the products apart less that of the path's end. It includes the surface's relaxation afterwards, and no barrier to it was searched for.", "eV": {"r²SCAN+rVV10": 0.73, "HSE06-D3(BJ)": 0.58, "rev-vdW-DF2": 0.54, "RPBE": -0.72, "ωB97M-V": 0.82}, "agreement": "The slab's 4 methods with dispersion agree on the sign, and span 0.28 eV, or 38% of r²SCAN+rVV10's value. RPBE, without dispersion, has the opposite sign to r²SCAN+rVV10."}], "notes": ["No rate is given, since the barrier or the vibrations that were calculated don't support one."], "states": {"about": "All of these are r²SCAN+rVV10's, unless a key names another method. An atom's number is its place in the cell, and a bonded neighbour is any atom within about 1.3 times the sum of the covalent radii, which at a saddle can be a mere contact. Energies count from the surface before the step, with any arriving gas far away. An imaginary wavenumber is from DFT's curvature along a direction that the optimiser's model gave, so its size is a lower limit. Stiff vibrations are the harmonic ones above 1300 cm⁻¹, of the atoms around the reacting bonds alone. A slab's gap and edges are those of the whole thin slab at its k-points, surface states and underside included, so they aren't the material's own. Where a molecule has no bound empty level, its LUMO is a state of its box. The dipole is the whole cell's, and is positive where its positive end is on top.", "in_order": [{"state": "the surface before the step", "is": "a minimum", "lengths_Å": {"O133–H139": 0.97}, "stiff_vibrations_per_cm": [1667, 2947, 3750, 3824], "bonded_neighbours_Å": {"O132": "H143 0.96, Zr104 2.11", "O133": "H139 0.97, H137 1.01, Zr112 2.32", "H139": "O133 0.97"}, "bader_charges_e": {"O132": -1.26, "O133": -1.24, "H139": 0.6}, "gap_eV": {"r²SCAN+rVV10": 4.49, "HSE06-D3(BJ)": 5.59}, "band_edges_from_the_vacuum_eV": {"r²SCAN+rVV10": {"highest_filled": -6.65, "lowest_empty": -2.16}, "HSE06-D3(BJ)": {"highest_filled": -7.36, "lowest_empty": -1.77}}, "dipole_e_Å": 0.0}, {"state": "the arriving gas", "is": "a molecule of TaC₁₀H₃₀N₅", "lengths_Å": {"Ta145–N147": 2.03}, "bonded_neighbours_Å": {"Ta145": "N174 1.98, N183 2.03, N147 2.03, N156 2.04, N165 2.04", "N147": "C148 1.44, C146 1.45, Ta145 2.03"}, "bader_charges_e": {"Ta145": 2.64, "N147": -1.22}, "homo_lumo_gap_eV": {"r²SCAN+rVV10": 3.62, "HSE06-D3(BJ)": 4.46}}, {"state": "the adsorbed complex", "is": "a minimum off the path, the lowest that was found with the gas whole, which may lie at another site", "energy_eV": -0.97, "lengths_Å": {"Ta145–N147": 1.99, "N165–H139": 1.83, "H190–Zr115": 2.74}, "stiff_vibrations_per_cm": [1671, 3127, 3153, 3816], "bonded_neighbours_Å": {"Zr115": "O91 2.01, O110 2.06, O94 2.13, O125 2.17, O118 2.18, O121 2.20", "H139": "O133 0.99", "Ta145": "N174 1.98, N147 1.99, N183 2.02, N156 2.05, N165 2.13", "N147": "C148 1.45, C146 1.45, Ta145 1.99", "N165": "C164 1.46, C166 1.46, Ta145 2.13", "H190": "C184 1.10"}, "bader_charges_e": {"Zr115": 2.68, "H139": 0.61, "Ta145": 2.64, "N147": -1.22, "N165": -1.23, "H190": -0.01, "sum over the atoms from the gas": 0.06}, "gap_eV": {"r²SCAN+rVV10": 3.07, "HSE06-D3(BJ)": 4.02}, "dipole_e_Å": 0.51}, {"state": "the path's start", "is": "a minimum", "energy_eV": -0.89, "lengths_Å": {"H139–N147": 2.33, "Ta145–O132": 2.32, "O133–H139": 0.97, "Ta145–N147": 2.09}}, {"state": "the saddle", "is": "a saddle", "energy_eV": -0.87, "lengths_Å": {"H139–N147": 1.53, "Ta145–O132": 2.27, "O133–H139": 1.07, "Ta145–N147": 2.19}, "angles_deg": {"O133–H139–N147": 172, "Ta145–N147–H139": 97, "N147–Ta145–O132": 78}, "imaginary_wavenumber_per_cm": 83, "stiff_vibrations_per_cm": [1523, 2026, 3556, 3689], "bonded_neighbours_Å": {"O132": "H143 0.97, Ta145 2.27, Zr104 2.33", "O133": "H137 0.98, H139 1.07, Zr112 2.20", "H139": "O133 1.07", "Ta145": "N183 2.01, N174 2.04, N156 2.07, N165 2.12, N147 2.19, O132 2.27", "N147": "C146 1.46, C148 1.47, Ta145 2.19"}, "bader_charges_e": {"O132": -1.29, "O133": -1.26, "H139": 0.6, "Ta145": 2.74, "N147": -1.22}, "gap_eV": {"r²SCAN+rVV10": 2.35, "HSE06-D3(BJ)": 3.28}, "dipole_e_Å": 0.15}, {"state": "the path's end", "is": "a minimum", "energy_eV": -1.37, "lengths_Å": {"H139–N147": 1.03, "Ta145–O132": 2.15, "O133–H139": 1.93, "Ta145–N147": 2.43}, "stiff_vibrations_per_cm": [1323, 1442, 3268, 3629, 3680], "bonded_neighbours_Å": {"O132": "H143 0.97, Ta145 2.15, Zr104 2.40", "O133": "H137 0.97, Zr112 2.01", "H139": "N147 1.03", "Ta145": "N174 2.01, N183 2.02, N156 2.07, N165 2.08, N147 2.43, O132 2.15", "N147": "H139 1.03, C146 1.47, C148 1.48, Ta145 2.43"}, "bader_charges_e": {"O132": -1.29, "O133": -1.25, "H139": 0.44, "Ta145": 2.73, "N147": -1.13}, "gap_eV": {"r²SCAN+rVV10": 2.75, "HSE06-D3(BJ)": 3.67}, "dipole_e_Å": 0.43}, {"state": "the surface after the step", "is": "a minimum", "lengths_Å": {"Ta145–O132": 2.17}, "stiff_vibrations_per_cm": [3490, 3644], "bonded_neighbours_Å": {"O132": "H143 0.98, Ta145 2.17, Zr104 2.37", "O133": "H137 0.97, Zr112 1.98", "Ta145": "N156 1.95, N174 1.97, N165 2.00, N183 2.02, O132 2.17"}, "bader_charges_e": {"O132": -1.31, "O133": -1.24, "Ta145": 2.65}, "gap_eV": {"r²SCAN+rVV10": 3.41, "HSE06-D3(BJ)": 4.38}, "band_edges_from_the_vacuum_eV": {"r²SCAN+rVV10": {"highest_filled": -4.77, "lowest_empty": -1.36}, "HSE06-D3(BJ)": {"highest_filled": -5.37, "lowest_empty": -0.99}}, "dipole_e_Å": 0.6}, {"state": "the leaving gas", "is": "a molecule of C₂H₇N", "lengths_Å": {"H139–N147": 1.01}, "stiff_vibrations_per_cm": [1477, 3517], "bonded_neighbours_Å": {"H139": "N147 1.01", "N147": "H139 1.01, C146 1.45, C148 1.45"}, "bader_charges_e": {"H139": 0.34, "N147": -1.03}, "homo_lumo_gap_eV": {"r²SCAN+rVV10": 5.15, "HSE06-D3(BJ)": 5.61}}]}, "structures": {"about": "Positions in Å of the reacting groups and the atoms that hold them, with the vacuum along +z. The slab is periodic in its plane, so two bonded atoms may be printed a cell apart. The minima and saddles are r²SCAN+rVV10's.", "the path's start": "Zr104 7.65 2.00 14.93; Zr112 4.51 3.32 15.06; O132 7.50 1.32 17.10; O133 4.92 3.31 17.24; H137 5.01 2.46 17.80; H139 5.69 3.83 17.52; H143 8.45 1.14 17.23; Ta145 7.04 1.31 19.37; C146 8.04 4.11 18.10; N147 7.32 3.36 19.12; C148 7.01 4.32 20.18; H149 8.93 4.60 18.51; H150 8.36 3.45 17.29; H151 7.43 4.91 17.67; H152 6.43 3.86 20.97; H153 6.42 5.16 19.77; H154 7.92 4.75 20.61; C155 9.63 -0.02 20.48; N156 9.06 1.05 19.68; C157 10.10 2.03 19.41; H158 10.36 -0.61 19.91; H159 8.85 -0.68 20.85; H160 10.15 0.40 21.35; H161 9.90 2.60 18.50; H162 11.07 1.53 19.27; H163 10.24 2.75 20.23; C164 3.99 2.28 19.71; N165 4.90 1.34 19.05; C166 4.10 0.25 18.53; H167 4.55 3.13 20.12; H168 3.44 1.80 20.53; H169 3.25 2.67 19.01; H170 3.52 -0.25 19.32; H171 4.73 -0.51 18.07; H172 3.35 0.62 17.80; C173 7.90 -1.64 18.55; N174 6.97 -0.75 19.21; C175 6.11 -1.55 20.06; H176 8.63 -1.10 17.96; H177 7.38 -2.35 17.89; H178 8.46 -2.25 19.29; H179 6.70 -2.06 20.84; H180 5.35 -0.95 20.55; H181 5.60 -2.34 19.49; C182 5.55 1.13 22.14; N183 6.72 1.48 21.35; C184 7.75 1.96 22.26; H185 4.78 0.67 21.53; H186 5.83 0.43 22.94; H187 5.12 2.02 22.62; H188 7.36 2.79 22.87; H189 8.07 1.17 22.95; H190 8.62 2.33 21.72", "the saddle": "Zr104 7.64 2.00 14.91; Zr112 4.52 3.34 15.09; O132 7.45 1.25 17.11; O133 4.87 3.27 17.26; H137 4.61 2.38 17.57; H139 5.74 3.37 17.87; H143 8.40 1.08 17.25; Ta145 6.84 1.22 19.30; C146 7.84 4.10 18.06; N147 6.89 3.36 18.89; C148 6.42 4.33 19.89; H149 8.68 4.49 18.65; H150 8.26 3.46 17.28; H151 7.36 4.95 17.57; H152 5.74 3.86 20.60; H153 5.90 5.16 19.40; H154 7.25 4.75 20.46; C155 9.42 0.21 20.65; N156 8.87 1.14 19.68; C157 9.93 2.06 19.29; H158 10.21 -0.42 20.19; H159 8.64 -0.44 21.05; H160 9.88 0.74 21.49; H161 9.74 2.51 18.31; H162 10.89 1.53 19.22; H163 10.07 2.88 20.01; C164 3.73 1.91 19.58; N165 4.75 1.02 19.01; C166 4.05 -0.12 18.45; H167 4.17 2.79 20.04; H168 3.14 1.38 20.35; H169 3.01 2.24 18.82; H170 3.43 -0.63 19.20; H171 4.76 -0.84 18.04; H172 3.34 0.21 17.66; C173 7.94 -1.65 18.64; N174 6.93 -0.82 19.27; C175 6.12 -1.66 20.12; H176 8.64 -1.06 18.06; H177 7.47 -2.39 17.97; H178 8.51 -2.21 19.39; H179 6.72 -2.10 20.94; H180 5.30 -1.11 20.58; H181 5.68 -2.51 19.57; C182 5.38 1.14 22.08; N183 6.50 1.55 21.25; C184 7.44 2.28 22.10; H185 4.67 0.54 21.52; H186 5.74 0.54 22.93; H187 4.85 2.00 22.50; H188 6.94 3.13 22.59; H189 7.83 1.63 22.90; H190 8.27 2.66 21.52", "the path's end": "Zr104 7.63 2.03 14.89; Zr112 4.50 3.34 15.21; O132 7.56 1.59 17.25; O133 4.56 3.45 17.22; H137 4.64 2.65 17.75; H139 6.34 3.79 17.87; H143 8.51 1.38 17.23; Ta145 7.04 1.52 19.34; C146 8.14 4.52 18.47; N147 6.85 3.87 18.76; C148 6.03 4.79 19.56; H149 8.74 4.58 19.38; H150 8.68 3.94 17.73; H151 7.99 5.52 18.07; H152 5.01 4.41 19.62; H153 6.00 5.77 19.07; H154 6.45 4.91 20.56; C155 9.61 0.95 20.85; N156 9.09 1.60 19.65; C157 10.22 2.17 18.95; H158 10.29 0.13 20.57; H159 8.81 0.53 21.46; H160 10.18 1.65 21.47; H161 10.00 2.38 17.91; H162 11.08 1.49 18.98; H163 10.56 3.11 19.42; C164 4.00 2.10 20.06; N165 4.96 1.35 19.26; C166 4.21 0.36 18.49; H167 4.50 2.77 20.75; H168 3.37 1.41 20.64; H169 3.32 2.69 19.42; H170 3.58 -0.25 19.15; H171 4.89 -0.32 17.97; H172 3.53 0.85 17.78; C173 8.20 -1.29 18.93; N174 7.09 -0.49 19.44; C175 6.13 -1.40 20.05; H176 8.98 -0.67 18.51; H177 7.85 -1.98 18.15; H178 8.64 -1.90 19.74; H179 6.60 -1.95 20.88; H180 5.27 -0.87 20.44; H181 5.77 -2.15 19.33; C182 6.06 1.34 22.26; N183 6.84 2.07 21.27; C184 7.64 3.07 21.95; H185 5.38 0.64 21.79; H186 6.72 0.78 22.94; H187 5.47 2.03 22.88; H188 7.00 3.83 22.42; H189 8.24 2.62 22.75; H190 8.32 3.56 21.25"}, "notes_on_the_results": {"doubts": ["This path's product lies 0.9 eV above the lowest that was found in r²SCAN+rVV10, so the rise to it is this path's alone, and the step's may be far lower."]}, "run_times": ["search for the step's paths with the learned potential PET-MAD and D3(BJ) (190 atoms): 11,117 s on 16 vCPUs (AMD EPYC).", "first guesses at the step's saddles with the learned potential PET-MAD and D3(BJ) (190 atoms): 1,441 s on 16 vCPUs (AMD EPYC).", "searches for saddles and their ends with a learned potential, and not DFT, 3 runs (190 atoms): 41 to 366 s each on one shared H100.", "turning groups about their bonds, with no energies: 5 s on 4 vCPUs (AMD EPYC).", "relaxations with a learned potential, and not DFT, 2 runs (180 to 190 atoms): 31 to 40 s each on one shared H100.", "checks of the proposed structures with the learned potential PET-MAD and D3(BJ), 2 runs (190 atoms): 87 to 639 s each on 8 vCPUs (AMD EPYC).", "r²SCAN+rVV10 relaxation in our DFT code, with the learned potential PET-MAD choosing the steps, 10 runs (144 to 190 atoms): 65 to 530 s each on 16 vCPUs (AMD EPYC, Intel Xeon).", "r²SCAN+rVV10 single point in our DFT code, with a search for lower electronic states, 13 runs (144 to 190 atoms): 116 to 482 s each on 16 vCPUs (AMD EPYC, AMD EPYC 9755, Intel Xeon, Intel Xeon 6975P-C).", "r²SCAN+rVV10 relaxation of a molecule in our DFT code, with the learned potential PET-MAD choosing the steps (46 atoms): 52 s on 16 vCPUs (AMD EPYC).", "r²SCAN+rVV10 single point of a molecule in our DFT code, with a search for lower electronic states (46 atoms): 48 s on 16 vCPUs (AMD EPYC).", "r²SCAN+rVV10 search for saddles and their ends in our DFT code, with the learned potential PET-MAD choosing the steps (190 atoms): 4,445 s on 16 vCPUs (Intel Xeon).", "search for the lowest product with the learned potential PET-MAD and D3(BJ) (190 atoms): 1,307 s on 16 vCPUs (AMD EPYC).", "r²SCAN+rVV10 relaxation of a molecule in our DFT code, with the learned potential PET-MAD choosing the steps, 2 runs (10 atoms): 17 to 72 s each on 8 vCPUs (AMD EPYC, Intel Xeon).", "r²SCAN+rVV10 single point of a molecule in our DFT code, with a search for lower electronic states, 2 runs (10 atoms): 19 to 73 s each on 8 vCPUs (AMD EPYC, Intel Xeon).", "rev-vdW-DF2 single point in our DFT code, with a search for lower electronic states, 2 runs (144 to 180 atoms): 120 to 180 s each on 16 vCPUs (Intel Xeon).", "RPBE single point in our DFT code, with a search for lower electronic states, 2 runs (144 to 180 atoms): 60 to 139 s each on 16 vCPUs (AMD EPYC, Intel Xeon).", "HSE06-D3(BJ) single point in our DFT code, with a search for lower electronic states (180 atoms): 819 s on 16 vCPUs (AMD EPYC 9755).", "ωB97M-V single point in our DFT code, with a search for lower electronic states (180 atoms): 3,066 s on 16 vCPUs (Intel Xeon 6975P-C).", "rev-vdW-DF2 single point of a molecule in our DFT code, with a search for lower electronic states (46 atoms): 31 s on 16 vCPUs (AMD EPYC).", "RPBE single point of a molecule in our DFT code, with a search for lower electronic states (46 atoms): 21 s on 16 vCPUs (AMD EPYC).", "HSE06-D3(BJ) single point of a molecule in our DFT code, with a search for lower electronic states (46 atoms): 11 s on one H200.", "ωB97M-V single point of a molecule in our DFT code, with a search for lower electronic states (46 atoms): 20 s on one H200.", "rev-vdW-DF2 single point of a molecule in our DFT code, with a search for lower electronic states (10 atoms): 17 s on 8 vCPUs (AMD EPYC).", "RPBE single point of a molecule in our DFT code, with a search for lower electronic states (10 atoms): 12 s on 8 vCPUs (AMD EPYC).", "HSE06-D3(BJ) single point of a molecule in our DFT code, with a search for lower electronic states (10 atoms): 20 s on 8 vCPUs (AMD EPYC).", "ωB97M-V single point of a molecule in our DFT code, with a search for lower electronic states (10 atoms): 58 s on 8 vCPUs (AMD EPYC).", "HSE06-D3(BJ) single point in our DFT code, with a search for lower electronic states (144 atoms): 19 s on one H100.", "ωB97M-V single point in our DFT code, with a search for lower electronic states (144 atoms): 51 s on one H100.", "rev-vdW-DF2 single points on 4 structures in our DFT code, with a search for lower electronic states (190 atoms): 625 s on 16 vCPUs (Intel Xeon).", "RPBE single points on 4 structures in our DFT code, with a search for lower electronic states (190 atoms): 293 s on 16 vCPUs (Intel Xeon).", "HSE06-D3(BJ) single points on 4 structures in our DFT code, with a search for lower electronic states (190 atoms): 7,394 s on 16 vCPUs (Intel Xeon).", "ωB97M-V single points on 4 structures in our DFT code, with a search for lower electronic states (190 atoms): 10,510 s on 16 vCPUs (Intel Xeon).", "r²SCAN+rVV10 force constants by finite differences in our DFT code, 6 runs (46 to 190 atoms): 425 to 1,676 s each on 16 vCPUs (AMD EPYC, Intel Xeon).", "r²SCAN+rVV10 force constants by finite differences in our DFT code (10 atoms): 70 s on 8 vCPUs (AMD EPYC)."]}